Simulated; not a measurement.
{"formula": "NaLiPbO3", "space_group": "C2/m", "property": "electric field gradients and quadrupole couplings", "method": {"name": "r²SCAN", "program": "dft", "known_error": "In our tests on 74 crystals, 83 quadrupole couplings of various elements lay typically 10% from the measured ones, and within 25% four times in five, though small ones can be far off."}, "notes": ["The gradients are for atoms at rest. Vzz is the tensor's principal value of largest size. A coupling is the size of eQVzz/h, for the isotope's tabulated quadrupole moment Q (Stone, IAEA, INDC(NDS)-0833, 2021). A site's number counts its element's sites in the structure's order.", "Spin–orbit coupling is left out, which can move the gradients at and beside Pb. In our tests it moved some heavy elements' by next to nothing, and Bi's in Bi₂Se₃ by over half.", "We haven't compared a gradient at Pb with measurement, so the known error doesn't cover it.", "The remaining notes are on the crystal's structure and ground state.", "The gap in r²SCAN is typically 20 to 30% too narrow, by our tests."], "caution": "Some of these results are doubtful; see the notes after them.", "values": {"sites": {"Na": {"Vzz_1e21_V_per_m2": -0.21, "asymmetry": 0.87, "Vzz_axis": "at 49° to its shortest bond (to O)", "isotope": "23Na", "quadrupole_coupling_size_MHz": 0.528, "highest_NQR_line_MHz": 0.296}, "Li1": {"Vzz_1e21_V_per_m2": -0.2, "asymmetry": 0.29, "isotope": "7Li", "quadrupole_coupling_size_MHz": 0.195, "highest_NQR_line_MHz": 0.099}, "Li2": {"Vzz_1e21_V_per_m2": 0.139, "asymmetry": 0.1, "isotope": "7Li", "quadrupole_coupling_size_MHz": 0.135, "highest_NQR_line_MHz": 0.068}, "Pb": {"Vzz_1e21_V_per_m2": 7.3, "asymmetry": 0.35}, "O1": {"Vzz_1e21_V_per_m2": -6.81, "asymmetry": 0.59, "isotope": "17O", "quadrupole_coupling_size_MHz": 4.21, "highest_NQR_line_MHz": 1.19}, "O2": {"Vzz_1e21_V_per_m2": -7.57, "asymmetry": 0.49, "isotope": "17O", "quadrupole_coupling_size_MHz": 4.69, "highest_NQR_line_MHz": 1.35}}}, "structure": {"cell": {"a": 5.63, "b": 9.653, "c": 5.591, "beta": 108.37}, "sites": [["Na", "4g", 0, 0.3426, 0], ["Li", "2a", 0, 0, 0], ["Li", "2d", 0, 0.5, 0.5], ["Pb", "4h", 0, 0.167, 0.5], ["O", "4i", 0.2082, 0, 0.7431], ["O", "8j", 0.2419, 0.3321, 0.7202]], "relaxed_in": "r²SCAN", "starting_structure": "a calculated one from the Open Quantum Materials Database"}, "ground_state": {"method": "r²SCAN", "program": "dft", "energy_above_hull_meV_per_atom": 8, "magnetic_order": "none"}, "notes_on_the_results": {"notes": ["Where the asymmetry is near 1, Vzz's sign and axis say little."]}, "run_times": {"this_property": ["r²SCAN single point with electric field gradients (12 atoms, 256 k-points): 20 s on 4 vCPUs (Intel Xeon)."]}}